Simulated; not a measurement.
{"formula": "CsYMgSe3", "space_group": "Cmcm", "property": "spin–orbit splittings at the band edges", "method": {"name": "r²SCAN with spin–orbit coupling", "program": "dft", "known_error": "In our tests on 11 semiconductors with no atom heavier than tellurium, r²SCAN's split-off energies were typically 5% under the measured ones (in Carrier and Wei, arXiv:cond-mat/0403409), while its gaps are usually too narrow, and its spin splittings have had only one test against measurement (Sakano et al., arXiv:1205.3005)."}, "notes": ["The bands, and so the gap, were made self-consistent with spin–orbit coupling, with no atom moved.", "The crystal has an inversion, which with time reversal keeps every level twofold, so no band's spins are split.", "Coordinates of k are in the reciprocal axes of the conventional cell.", "The remaining notes are on the crystal's structure and ground state.", "The gap in r²SCAN+rVV10 is typically 20 to 30% too narrow, by our tests."], "caution": "Some of these results are doubtful; see the notes after them.", "structure": {"cell": {"a": 4.232, "b": 15.783, "c": 11.122}, "sites": [["Cs", "4c", 0, 0.2607, 0.25], ["Y", "4a", 0, 0, 0], ["Mg", "4c", 0, 0.5409, 0.25], ["Se", "4c", 0, 0.9468, 0.25], ["Se", "8f", 0, 0.381, 0.5522]], "relaxed_in": "r²SCAN+rVV10", "starting_structure": "a calculated one from the Alexandria database"}, "values": {"r²SCAN_gap_without_the_coupling_eV": 2.85, "r²SCAN_gap_with_the_coupling_eV": 2.74, "valence_top_at": "Γ", "conduction_bottom_at": "zone-boundary point k = (0, 1, 0)", "valence_spin_splitting_meV": 0, "valence_spin_splitting_coefficient_α_eV_Å": 0, "conduction_spin_splitting_meV": 0, "conduction_spin_splitting_coefficient_α_eV_Å": 0}, "ground_state": {"method": "r²SCAN+rVV10", "program": "dft", "energy_above_hull_meV_per_atom": 12, "magnetic_order": "none"}, "notes_on_the_results": {"notes": ["Without the coupling, the valence edge at Γ has three levels within 107 meV. With it, the second pair of levels there lies 55 meV lower than the first, and the third 197 meV lower. The closest fit to one threefold level has a split-off energy of 150 meV. That doesn't count as a value, since without the coupling another level lies only 52 meV beyond them, and may be among those pairs.", "Without the coupling, the conduction edge isn't a threefold level that lies clear of the other bands, so it gets no split-off energy."]}, "run_times": {"this_property": ["r²SCAN single point, 2 runs (12 atoms): 8 s (24 k-points) and 15 s (120 k-points) on 4 vCPUs (AMD EPYC).", "r²SCAN single point with band energies (12 atoms, 24 k-points, bands at 49 k-points): 6 s on 16 vCPUs (AMD EPYC).", "r²SCAN single point with band energies (12 atoms, 24 k-points, bands at 14 k-points): 10 s on 4 vCPUs (AMD EPYC).", "r²SCAN+SOC single point with band energies (12 atoms, 24 k-points, with a search for the band edges over many further k-points): 20 s on 16 vCPUs (Intel Xeon).", "Together these used 9.1 vCPU-minutes."]}}